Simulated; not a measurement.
{"formula": "Ba2CaIn2As4", "space_group": "C2/m", "property": "electric field gradients and quadrupole couplings", "method": {"name": "r²SCAN+rVV10", "program": "dft", "known_error": "In our tests on 74 crystals, 83 quadrupole couplings of various elements lay typically 10% from the measured ones, and within 25% four times in five, though small ones can be far off."}, "notes": ["The gradients are for atoms at rest. Vzz is the tensor's principal value of largest size. A coupling is the size of eQVzz/h, for the isotope's tabulated quadrupole moment Q (Stone, IAEA, INDC(NDS)-0833, 2021). A site's number counts its element's sites in the structure's order.", "Spin–orbit coupling is left out, which can move the gradients at and beside In. In our tests it moved some heavy elements' by next to nothing, and Bi's in Bi₂Se₃ by over half."], "caution": "Some of these results are doubtful; see the notes after them.", "values": {"sites": {"Ba": {"Vzz_1e21_V_per_m2": -2.51, "asymmetry": 0.46, "isotope": "137Ba", "quadrupole_coupling_size_MHz": 14.3, "highest_NQR_line_MHz": 7.41}, "Ca": {"Vzz_1e21_V_per_m2": 4.09, "asymmetry": 0.06, "isotope": "43Ca", "quadrupole_coupling_size_MHz": 4.03, "highest_NQR_line_MHz": 0.864}, "In": {"Vzz_1e21_V_per_m2": -9.36, "asymmetry": 0.89, "isotope": "115In", "quadrupole_coupling_size_MHz": 175, "highest_NQR_line_MHz": 27.2}, "As1": {"Vzz_1e21_V_per_m2": -7.1, "asymmetry": 0.69, "Vzz_axis": "at 72° to its shortest bond (to In)", "isotope": "75As", "quadrupole_coupling_size_MHz": 53.4, "highest_NQR_line_MHz": 28.8}, "As2": {"Vzz_1e21_V_per_m2": 20.4, "asymmetry": 0.01, "Vzz_axis": "towards a neighbouring In", "isotope": "75As", "quadrupole_coupling_size_MHz": 153, "highest_NQR_line_MHz": 76.5}}}, "structure": {"cell": {"a": 16.334, "b": 4.285, "c": 7.789, "beta": 108.65}, "sites": [["Ba", "4i", 0.1224, 0, 0.5502], ["Ca", "2a", 0, 0, 0], ["In", "4i", 0.3339, 0, 0.0109], ["As", "4i", 0.2136, 0, 0.2073], ["As", "4i", 0.4827, 0, 0.2579]], "relaxed_in": "r²SCAN+rVV10", "starting_structure": "a calculated one from the Alexandria database"}, "ground_state": {"method": "r²SCAN+rVV10", "program": "dft", "energy_above_hull_meV_per_atom": 8, "magnetic_order": "none"}, "notes_on_the_results": {"notes": ["By Löwdin's projections, As1's p orbital along the axis of Vzz holds 1.36 electrons, and the two across it 1.25 each on average; As2's p orbital along the axis of Vzz holds 1.12 electrons, and the two across it 1.43 each on average. These counts move charge from anions to cations, so they compare only between sites with like neighbours, and to about 0.03 electron. In our tests such counts followed large changes of a gradient, but not always those of about 10%.", "Where the asymmetry is near 1, Vzz's sign and axis say little.", "The remaining notes are on the crystal's structure and ground state.", "In r²SCAN+rVV10, a gap as narrow as this crystal's is often half the real one, or less."]}, "run_times": {"this_property": ["r²SCAN+rVV10 single point with electric field gradients (9 atoms, 160 k-points): 21 s on 4 vCPUs (AMD EPYC).", "r²SCAN+rVV10 single point (9 atoms, 160 k-points): 32 s on 4 vCPUs (AMD EPYC).", "Together these used 3.5 vCPU-minutes."]}}